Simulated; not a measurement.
{"material": "amorphous Ga₀.₇Mg₀.₃O₁.₁₆N₀.₁₃ on Si", "family": "amorphous insulators on silicon, germanium and other cubic channels", "design": {"channel": "Si", "host": "Ga", "guest": "Mg", "share": 0.3, "nitrogen": 0.1}, "what": "one periodic stack of amorphous Ga₀.₇Mg₀.₃O₁.₁₆N₀.₁₃ and Si(001), with two interfaces", "formula": "Ga44Mg19N10O86Si88", "method": "A stack is periodic, with two abrupt interfaces on Si(001), and has no native oxide, interlayer, hydrogen or fixed charge. The insulator has just enough extra anions to take the electrons of the faces' cut bonds. The insulator was melted and quenched between the faces by the learned potential PET-MAD, with every mass set to 25 u, under restraints that keep the channel whole, its back bonds free of anions, the anions apart and the film unpolarised. Then r²SCAN relaxed it for up to about eight steps at one k-point, with the channel's inner planes held, and lined up the two sides by the potentials at their atoms. The insulator's edges are medians over 6 cells of the glass alone, which PET-MAD quenched and r²SCAN relaxed. They are from PBE0 with 1/ε∞ of exact exchange, in one snapshot of PET-MAD's zero-point and 300 K vibrations. The channel's edges are HSE06's at r²SCAN's lattice, with the valence edge raised as spin–orbit coupling raises r²SCAN's. The code is our DFT code, but for the channel's lattice and spin–orbit shift and the glass's ε∞, which are VASP's.", "check_against_measurements": {"summary": "This method failed its check, against internal photoemission from one group on 12 channels and photoemission from seven groups on silicon. Between channels, a change in the insulator's conduction edge over the channel's valence edge was 0.68 eV off (root mean square), where 0.5 was allowed and predicting no change gives 0.70. A change of insulator was 0.69 eV off for electrons, against 0.64, and 0.87 for holes, against 0.92. Without silica, both were about twice as far off as predicting no change. Against internal photoemission, the conduction edges of insulators other than silica lay 0.5 eV too low on silicon, on average, and 0.5 eV too high on germanium. Barriers for holes were 0.7 eV too high on average, and Al₂O₃'s and HfO₂'s on silicon 0.9 to 2.3 eV too high. Nine of the alloy channels weren't compared, SiGe among them. The channel's gap, which the barrier for electrons subtracts, is unchecked, as are the density, the permittivity and the bonds.", "properties": {}}, "caveats": ["The potential feels no long-range field, and it sets where the ions near the interface end up, and so the interface's dipole. Melting eight pairs again in r²SCAN moved their mean barriers by up to 0.7 eV, and the standard errors leave that out.", "A stack has a gap if r²SCAN gives it over 0.3 eV at its one k-point. The others are averaged in, and the mean is unsound if they are the majority.", "By our own rule, a cell is partly crystallised if its cations' strongest Bragg peak is over half a perfect crystal's. Glassy ones have 0.15 to 0.4 of it, and some lie between.", "The hybrid's gaps of these glasses can miss those of real films by about 2 eV either way. Silica's is 9.9 eV against a measured 8.9 (Afanas'ev and Stesmans, 2000)."], "this_stack": {"electron_barrier_ev": -0.35, "hole_barrier_ev": 3.804, "r2scan_gap_at_one_k_point_ev": 0.006}, "mean_of_all_stacks": {"electron_barrier_ev": -0.106, "hole_barrier_ev": 3.561, "percent_with_a_gap": 50.0}, "partly_crystallised": false, "strongest_bragg_peak_of_the_cations": 0.203, "mean_atom_of_the_channel_faces": {"bonds_to_insulator_anions": 2.0, "bonds_to_insulator_cations": 0.125, "bonds_along_the_face": 0.0, "share_with_under_four_bonds": 0.0}, "largest_force_left_ev_angstrom": 0.051, "quench_ps": 14.7, "structure_from_learned_potential": {"lattice_angstrom": [[10.88, 0.0, 0.0], [0.0, 10.88, 0.0], [0.0, 0.0, 32.689]], "sites_fractional": [["Si", 0.0161, 0.0228, 0.4153], ["Si", 0.2309, 0.2222, 0.4205], ["Si", 0.0072, 0.5013, 0.4054], ["Si", 0.212, 0.7066, 0.4212], ["Si", 0.521, 0.0017, 0.4205], ["Si", 0.7884, 0.3014, 0.4217], ["Si", 0.5186, 0.5247, 0.4157], ["Si", 0.7486, 0.7052, 0.4245], ["Si", 0.14, 0.3688, 0.3731], ["Si", 0.3833, 0.12, 0.3787], ["Si", 0.1254, 0.8698, 0.3784], ["Si", 0.3717, 0.6288, 0.3758], ["Si", 0.6291, 0.3779, 0.3774], ["Si", 0.8745, 0.1384, 0.377], ["Si", 0.6408, 0.8679, 0.3806], ["Si", 0.873, 0.6246, 0.3704], ["Si", 0.0024, 0.2515, 0.3328], ["Si", 0.2521, 0.9979, 0.3356], ["Si", 0.001, 0.755, 0.333], ["Si", 0.257, 0.501, 0.3324], ["Si", 0.5011, 0.2508, 0.3355], ["Si", 0.7536, 0.0014, 0.3359], ["Si", 0.5034, 0.7553, 0.3355], ["Si", 0.746, 0.4978, 0.3318], ["Si", 0.125, 0.125, 0.2912], ["Si", 0.375, 0.375, 0.2912], ["Si", 0.125, 0.625, 0.2912], ["Si", 0.375, 0.875, 0.2912], ["Si", 0.625, 0.125, 0.2912], ["Si", 0.875, 0.375, 0.2912], ["Si", 0.625, 0.625, 0.2912], ["Si", 0.875, 0.875, 0.2912], ["Si", 0.0, 0.0, 0.2496], ["Si", 0.25, 0.25, 0.2496], ["Si", 0.0, 0.5, 0.2496], ["Si", 0.25, 0.75, 0.2496], ["Si", 0.5, 0.0, 0.2496], ["Si", 0.75, 0.25, 0.2496], ["Si", 0.5, 0.5, 0.2496], ["Si", 0.75, 0.75, 0.2496], ["Si", 0.125, 0.375, 0.208], ["Si", 0.375, 0.125, 0.208], ["Si", 0.125, 0.875, 0.208], ["Si", 0.375, 0.625, 0.208], ["Si", 0.625, 0.375, 0.208], ["Si", 0.875, 0.125, 0.208], ["Si", 0.625, 0.875, 0.208], ["Si", 0.875, 0.625, 0.208], ["Si", 0.0, 0.25, 0.1664], ["Si", 0.25, 0.0, 0.1664], ["Si", 0.0, 0.75, 0.1664], ["Si", 0.25, 0.5, 0.1664], ["Si", 0.5, 0.25, 0.1664], ["Si", 0.75, 0.0, 0.1664], ["Si", 0.5, 0.75, 0.1664], ["Si", 0.75, 0.5, 0.1664], ["Si", 0.125, 0.125, 0.1248], ["Si", 0.375, 0.375, 0.1248], ["Si", 0.125, 0.625, 0.1248], ["Si", 0.375, 0.875, 0.1248], ["Si", 0.625, 0.125, 0.1248], ["Si", 0.875, 0.375, 0.1248], ["Si", 0.625, 0.625, 0.1248], ["Si", 0.875, 0.875, 0.1248], ["Si", 0.9993, 0.0002, 0.085], ["Si", 0.2502, 0.249, 0.0844], ["Si", 0.0021, 0.4966, 0.0814], ["Si", 0.2557, 0.7441, 0.0822], ["Si", 0.5006, 0.9987, 0.0821], ["Si", 0.7501, 0.2519, 0.0819], ["Si", 0.5007, 0.4994, 0.0802], ["Si", 0.7474, 0.7528, 0.0825], ["Si", 0.1261, 0.3621, 0.04], ["Si", 0.3784, 0.1313, 0.0427], ["Si", 0.127, 0.8751, 0.0457], ["Si", 0.3771, 0.6251, 0.0357], ["Si", 0.6302, 0.3737, 0.0371], ["Si", 0.8753, 0.1216, 0.0423], ["Si", 0.617, 0.8708, 0.0382], ["Si", 0.8789, 0.6305, 0.0421], ["Si", 0.0292, 0.2007, 0.9986], ["Si", 0.2467, 0.004, 0.0059], ["Si", 0.9789, 0.7873, 0.0032], ["Si", 0.2618, 0.4757, 0.9984], ["Si", 0.4734, 0.2746, 0.9969], ["Si", 0.7568, 0.9914, 0.0012], ["Si", 0.5295, 0.7215, 0.9898], ["Si", 0.7479, 0.5192, 0.9989], ["Ga", 0.3605, 0.6519, 0.6947], ["O", 0.686, 0.5038, 0.8884], ["O", 0.1837, 0.3013, 0.5638], ["Ga", 0.3488, 0.3949, 0.4907], ["Ga", 0.9505, 0.072, 0.5035], ["Ga", 0.0329, 0.3386, 0.7631], ["O", 0.6798, 0.2868, 0.5829], ["Ga", 0.7952, 0.8919, 0.8476], ["O", 0.7698, 0.7875, 0.67], ["O", 0.8934, 0.4352, 0.7161], ["O", 0.8706, 0.6954, 0.5849], ["Ga", 0.0555, 0.5127, 0.8405], ["O", 0.4117, 0.3484, 0.8695], ["Ga", 0.639, 0.1799, 0.6232], ["O", 0.2567, 0.2654, 0.4703], ["O", 0.5285, 0.9522, 0.6876], ["O", 0.5357, 0.067, 0.7978], ["O", 0.7398, 0.5078, 0.643], ["Ga", 0.2175, 0.3462, 0.7036], ["Mg", 0.1332, 0.9903, 0.8417], ["O", 0.145, 0.5963, 0.5902], ["N", 0.0883, 0.6098, 0.4349], ["O", 0.4706, 0.169, 0.6162], ["Ga", 0.9661, 0.2428, 0.8379], ["Ga", 0.3659, 0.3292, 0.9228], ["O", 0.5333, 0.8129, 0.7653], ["O", 0.9398, 0.5171, 0.7982], ["Ga", 0.4866, 0.4023, 0.7253], ["N", 0.868, 0.8903, 0.9873], ["O", 0.9512, 0.9786, 0.4575], ["Mg", 0.2543, 0.271, 0.8478], ["Ga", 0.6226, 0.8655, 0.6493], ["O", 0.3092, 0.8544, 0.8243], ["Ga", 0.0323, 0.7168, 0.5721], ["O", 0.4582, 0.3348, 0.5292], ["O", 0.9115, 0.7975, 0.8233], ["N", 0.012, 0.5379, 0.8939], ["O", 0.7533, 0.2241, 0.6638], ["Mg", 0.4376, 0.1782, 0.5567], ["N", 0.1335, 0.4667, 0.7374], ["O", 0.3028, 0.6776, 0.746], ["O", 0.3094, 0.0742, 0.532], ["Ga", 0.9081, 0.3681, 0.487], ["Ga", 0.8859, 0.8489, 0.7097], ["N", 0.9086, 0.4058, 0.4308], ["O", 0.4405, 0.4751, 0.4542], ["O", 0.6478, 0.8201, 0.5436], ["O", 0.5039, 0.7618, 0.9429], ["Mg", 0.7594, 0.674, 0.5309], ["Ga", 0.1033, 0.9846, 0.6381], ["Ga", 0.2606, 0.5348, 0.7722], ["Mg", 0.1947, 0.9051, 0.5401], ["O", 0.6141, 0.0979, 0.4427], ["O", 0.1203, 0.8386, 0.6059], ["Ga", 0.3415, 0.8868, 0.9192], ["Ga", 0.8458, 0.5509, 0.9099], ["O", 0.3613, 0.8135, 0.541], ["O", 0.128, 0.1165, 0.4302], ["Ga", 0.897, 0.0723, 0.7739], ["O", 0.6663, 0.1728, 0.8837], ["O", 0.5029, 0.5584, 0.6934], ["O", 0.6966, 0.0074, 0.6164], ["O", 0.262, 0.0486, 0.6515], ["O", 0.7855, 0.0423, 0.8175], ["O", 0.7961, 0.0556, 0.5246], ["Ga", 0.1739, 0.1783, 0.5211], ["Mg", 0.0614, 0.388, 0.9293], ["O", 0.142, 0.0991, 0.984], ["Ga", 0.7927, 0.409, 0.5879], ["O", 0.4905, 0.2119, 0.9495], ["O", 0.1707, 0.5128, 0.961], ["O", 0.3036, 0.9776, 0.7378], ["O", 0.6516, 0.3291, 0.8206], ["Mg", 0.6093, 0.6908, 0.8966], ["O", 0.2548, 0.5618, 0.6624], ["O", 0.709, 0.6027, 0.7897], ["Mg", 0.8624, 0.1343, 0.9092], ["O", 0.6359, 0.6133, 0.9856], ["O", 0.7035, 0.5156, 0.5551], ["Ga", 0.6752, 0.1469, 0.4919], ["Ga", 0.5914, 0.7165, 0.8059], ["Ga", 0.3333, 0.6615, 0.5083], ["O", 0.1043, 0.3487, 0.8235], ["Ga", 0.1649, 0.6934, 0.6407], ["O", 0.2525, 0.5127, 0.5164], ["Mg", 0.4043, 0.0094, 0.8373], ["O", 0.2945, 0.7929, 0.669], ["O", 0.9845, 0.2271, 0.9513], ["Ga", 0.7081, 0.3451, 0.8752], ["O", 0.3249, 0.9268, 0.9735], ["O", 0.7828, 0.7065, 0.9155], ["O", 0.9306, 0.7096, 0.739], ["O", 0.0786, 0.0376, 0.5373], ["O", 0.2075, 0.2809, 0.9087], ["Mg", 0.098, 0.4631, 0.5473], ["O", 0.2194, 0.982, 0.8948], ["O", 0.6493, 0.808, 0.8496], ["Ga", 0.0718, 0.2668, 0.6064], ["Ga", 0.5061, 0.7484, 0.567], ["O", 0.9569, 0.517, 0.5137], ["N", 0.5483, 0.7344, 0.6219], ["O", 0.0088, 0.1218, 0.6244], ["O", 0.2628, 0.1156, 0.8163], ["Mg", 0.6038, 0.9695, 0.7493], ["O", 0.0238, 0.118, 0.8697], ["O", 0.8233, 0.7061, 0.4707], ["O", 0.0021, 0.6479, 0.663], ["Ga", 0.3484, 0.2043, 0.653], ["Mg", 0.3555, 0.832, 0.7684], ["Ga", 0.8659, 0.6703, 0.7923], ["O", 0.6275, 0.6175, 0.4337], ["Mg", 0.7692, 0.4158, 0.7788], ["O", 0.652, 0.3777, 0.7309], ["Ga", 0.5612, 0.5713, 0.6397], ["O", 0.2818, 0.7288, 0.9024], ["O", 0.0661, 0.7618, 0.5203], ["O", 0.2103, 0.5848, 0.8244], ["O", 0.8012, 0.984, 0.7329], ["O", 0.8514, 0.9542, 0.8967], ["N", 0.8975, 0.2481, 0.7835], ["N", 0.3809, 0.2925, 0.7], ["O", 0.1354, 0.2197, 0.7341], ["O", 0.4674, 0.47, 0.6063], ["O", 0.1995, 0.3141, 0.644], ["O", 0.0536, 0.0103, 0.7832], ["Ga", 0.3555, 0.9449, 0.6853], ["Mg", 0.4973, 0.4481, 0.8288], ["Ga", 0.5757, 0.0841, 0.9238], ["Ga", 0.6514, 0.1515, 0.8243], ["O", 0.8306, 0.4703, 0.9609], ["Ga", 0.6888, 0.9765, 0.5583], ["O", 0.7072, 0.0638, 0.9594], ["Mg", 0.1353, 0.1187, 0.9197], ["O", 0.4716, 0.986, 0.8953], ["Ga", 0.0031, 0.5674, 0.7149], ["Ga", 0.1972, 0.0871, 0.7637], ["Mg", 0.2831, 0.4631, 0.6132], ["Ga", 0.8424, 0.6598, 0.6393], ["Mg", 0.8671, 0.0808, 0.6613], ["O", 0.4853, 0.6127, 0.5323], ["O", 0.0236, 0.7556, 0.9555], ["Mg", 0.1341, 0.6506, 0.9253], ["O", 0.5655, 0.0715, 0.5322], ["O", 0.2736, 0.7443, 0.4649], ["O", 0.9577, 0.3876, 0.5927], ["Mg", 0.4322, 0.9612, 0.5077], ["N", 0.7586, 0.2838, 0.4743], ["O", 0.4437, 0.9253, 0.4527], ["O", 0.9858, 0.9462, 0.6775], ["O", 0.0106, 0.2383, 0.5043], ["Ga", 0.3189, 0.7021, 0.8488], ["Ga", 0.9943, 0.6579, 0.4801], ["O", 0.8708, 0.306, 0.8803], ["Ga", 0.8741, 0.8323, 0.9334], ["O", 0.4766, 0.6312, 0.8408], ["Ga", 0.5424, 0.4593, 0.5541], ["Ga", 0.7593, 0.3809, 0.6878], ["N", 0.3756, 0.3855, 0.9774], ["O", 0.4081, 0.4455, 0.7749]]}, "structure_after_r2scan": {"lattice_angstrom": [[10.88, 0.0, 0.0], [0.0, 10.88, 0.0], [0.0, 0.0, 32.689]], "sites_fractional": [["Si", 0.0154, 0.0227, 0.4155], ["Si", 0.2297, 0.2235, 0.4201], ["Si", 0.0049, 0.5015, 0.4049], ["Si", 0.2095, 0.7067, 0.4207], ["Si", 0.5173, 0.0029, 0.4191], ["Si", 0.7865, 0.3012, 0.4209], ["Si", 0.5165, 0.5253, 0.4155], ["Si", 0.7466, 0.7059, 0.4234], ["Si", 0.1391, 0.3687, 0.3729], ["Si", 0.3817, 0.1228, 0.3778], ["Si", 0.1246, 0.8701, 0.3784], ["Si", 0.3695, 0.6291, 0.3755], ["Si", 0.6272, 0.3782, 0.3769], ["Si", 0.873, 0.1377, 0.3771], ["Si", 0.6393, 0.8678, 0.3802], ["Si", 0.8714, 0.6264, 0.3696], ["Si", 0.0015, 0.2505, 0.333], ["Si", 0.2512, 0.9985, 0.3355], ["Si", 0.0013, 0.7552, 0.3328], ["Si", 0.2561, 0.5004, 0.3323], ["Si", 0.5007, 0.2512, 0.3349], ["Si", 0.7529, 0.0009, 0.3357], ["Si", 0.5031, 0.7543, 0.3354], ["Si", 0.7455, 0.4978, 0.3319], ["Si", 0.125, 0.125, 0.2912], ["Si", 0.375, 0.375, 0.2912], ["Si", 0.125, 0.625, 0.2912], ["Si", 0.375, 0.875, 0.2912], ["Si", 0.625, 0.125, 0.2912], ["Si", 0.875, 0.375, 0.2912], ["Si", 0.625, 0.625, 0.2912], ["Si", 0.875, 0.875, 0.2912], ["Si", 0.0, 0.0, 0.2496], ["Si", 0.25, 0.25, 0.2496], ["Si", 0.0, 0.5, 0.2496], ["Si", 0.25, 0.75, 0.2496], ["Si", 0.5, 0.0, 0.2496], ["Si", 0.75, 0.25, 0.2496], ["Si", 0.5, 0.5, 0.2496], ["Si", 0.75, 0.75, 0.2496], ["Si", 0.125, 0.375, 0.208], ["Si", 0.375, 0.125, 0.208], ["Si", 0.125, 0.875, 0.208], ["Si", 0.375, 0.625, 0.208], ["Si", 0.625, 0.375, 0.208], ["Si", 0.875, 0.125, 0.208], ["Si", 0.625, 0.875, 0.208], ["Si", 0.875, 0.625, 0.208], ["Si", 0.0, 0.25, 0.1664], ["Si", 0.25, 0.0, 0.1664], ["Si", 0.0, 0.75, 0.1664], ["Si", 0.25, 0.5, 0.1664], ["Si", 0.5, 0.25, 0.1664], ["Si", 0.75, 0.0, 0.1664], ["Si", 0.5, 0.75, 0.1664], ["Si", 0.75, 0.5, 0.1664], ["Si", 0.125, 0.125, 0.1248], ["Si", 0.375, 0.375, 0.1248], ["Si", 0.125, 0.625, 0.1248], ["Si", 0.375, 0.875, 0.1248], ["Si", 0.625, 0.125, 0.1248], ["Si", 0.875, 0.375, 0.1248], ["Si", 0.625, 0.625, 0.1248], ["Si", 0.875, 0.875, 0.1248], ["Si", 0.998, 0.0005, 0.0849], ["Si", 0.2488, 0.25, 0.0843], ["Si", 0.0004, 0.4976, 0.0815], ["Si", 0.2546, 0.7449, 0.0823], ["Si", 0.5002, 0.9987, 0.0822], ["Si", 0.7489, 0.2529, 0.0821], ["Si", 0.4991, 0.4997, 0.0801], ["Si", 0.7469, 0.7535, 0.0823], ["Si", 0.1226, 0.3629, 0.0398], ["Si", 0.3769, 0.1309, 0.0429], ["Si", 0.1246, 0.8743, 0.0455], ["Si", 0.3733, 0.6245, 0.0353], ["Si", 0.6276, 0.3732, 0.0369], ["Si", 0.8724, 0.122, 0.0424], ["Si", 0.6153, 0.8715, 0.0375], ["Si", 0.8771, 0.6305, 0.0415], ["Si", 0.026, 0.201, 0.9992], ["Si", 0.2434, 0.0055, 0.0067], ["Si", 0.9762, 0.7873, 0.0029], ["Si", 0.2589, 0.4742, 0.9984], ["Si", 0.4705, 0.2731, 0.9972], ["Si", 0.7559, 0.9918, 0.0009], ["Si", 0.5252, 0.7213, 0.9906], ["Si", 0.7428, 0.5203, 0.9991], ["Ga", 0.3523, 0.6534, 0.6938], ["O", 0.6785, 0.5022, 0.8879], ["O", 0.1732, 0.3046, 0.5649], ["Ga", 0.3429, 0.3985, 0.4898], ["Ga", 0.9455, 0.072, 0.5041], ["Ga", 0.0228, 0.342, 0.7637], ["O", 0.6781, 0.2807, 0.5826], ["Ga", 0.7858, 0.8885, 0.8475], ["O", 0.766, 0.7941, 0.6683], ["O", 0.8922, 0.4291, 0.7138], ["O", 0.8629, 0.6991, 0.5832], ["Ga", 0.0474, 0.5121, 0.8402], ["O", 0.4027, 0.3479, 0.8694], ["Ga", 0.6368, 0.176, 0.6236], ["O", 0.2553, 0.2669, 0.4691], ["O", 0.5206, 0.9524, 0.6877], ["O", 0.5238, 0.0664, 0.7978], ["O", 0.7325, 0.5081, 0.6424], ["Ga", 0.2087, 0.3455, 0.7042], ["Mg", 0.1273, 0.9909, 0.8418], ["O", 0.1385, 0.6013, 0.5891], ["N", 0.0852, 0.611, 0.4339], ["O", 0.4659, 0.1752, 0.6163], ["Ga", 0.9575, 0.2429, 0.8388], ["Ga", 0.36, 0.3276, 0.9232], ["O", 0.5268, 0.8137, 0.7656], ["O", 0.9301, 0.5142, 0.798], ["Ga", 0.4799, 0.4044, 0.725], ["N", 0.8664, 0.8904, 0.9865], ["O", 0.9532, 0.9787, 0.458], ["Mg", 0.2446, 0.2697, 0.8486], ["Ga", 0.6157, 0.8686, 0.6485], ["O", 0.3003, 0.8546, 0.8238], ["Ga", 0.0248, 0.7216, 0.5712], ["O", 0.4485, 0.3385, 0.5295], ["O", 0.8988, 0.796, 0.8207], ["N", 0.0049, 0.5345, 0.8937], ["O", 0.7463, 0.2209, 0.6655], ["Mg", 0.4359, 0.1808, 0.5566], ["N", 0.1259, 0.4678, 0.7373], ["O", 0.2961, 0.6788, 0.7454], ["O", 0.3021, 0.0783, 0.533], ["Ga", 0.9043, 0.3683, 0.4862], ["Ga", 0.8818, 0.8483, 0.7088], ["N", 0.9052, 0.4062, 0.4296], ["O", 0.4413, 0.4757, 0.4544], ["O", 0.6387, 0.8179, 0.5417], ["O", 0.4968, 0.762, 0.9435], ["Mg", 0.752, 0.6735, 0.5299], ["Ga", 0.0953, 0.9888, 0.6384], ["Ga", 0.253, 0.5366, 0.7717], ["Mg", 0.189, 0.911, 0.5451], ["O", 0.6129, 0.0978, 0.4407], ["O", 0.1135, 0.8447, 0.6045], ["Ga", 0.3371, 0.8857, 0.9198], ["Ga", 0.8388, 0.5483, 0.91], ["O", 0.3518, 0.8174, 0.5411], ["O", 0.1277, 0.117, 0.4288], ["Ga", 0.8903, 0.0719, 0.7752], ["O", 0.6532, 0.1715, 0.8829], ["O", 0.4939, 0.559, 0.693], ["O", 0.6741, 0.0039, 0.6133], ["O", 0.2566, 0.0504, 0.6505], ["O", 0.7729, 0.0377, 0.8164], ["O", 0.789, 0.0522, 0.5228], ["Ga", 0.1658, 0.1811, 0.5231], ["Mg", 0.0584, 0.3866, 0.9303], ["O", 0.1383, 0.0999, 0.9845], ["Ga", 0.7831, 0.4092, 0.5879], ["O", 0.4873, 0.2093, 0.9498], ["O", 0.1707, 0.5097, 0.9598], ["O", 0.2957, 0.9789, 0.7372], ["O", 0.641, 0.3268, 0.8204], ["Mg", 0.6045, 0.6893, 0.8981], ["O", 0.2466, 0.5632, 0.6616], ["O", 0.6979, 0.5991, 0.7895], ["Mg", 0.8555, 0.1318, 0.911], ["O", 0.6323, 0.6144, 0.984], ["O", 0.6957, 0.5141, 0.5539], ["Ga", 0.6713, 0.1458, 0.4903], ["Ga", 0.5817, 0.7147, 0.8061], ["Ga", 0.3224, 0.6642, 0.509], ["O", 0.0958, 0.3483, 0.8232], ["Ga", 0.1578, 0.6949, 0.6397], ["O", 0.2427, 0.514, 0.5149], ["Mg", 0.3939, 0.0092, 0.8385], ["O", 0.2873, 0.794, 0.6679], ["O", 0.98, 0.2255, 0.9516], ["Ga", 0.6969, 0.3426, 0.8752], ["O", 0.3203, 0.9301, 0.9733], ["O", 0.7796, 0.706, 0.9141], ["O", 0.9178, 0.7052, 0.7375], ["O", 0.0696, 0.041, 0.5401], ["O", 0.2014, 0.2793, 0.9089], ["Mg", 0.0901, 0.466, 0.5477], ["O", 0.2174, 0.9839, 0.8943], ["O", 0.64, 0.8047, 0.8501], ["Ga", 0.0608, 0.271, 0.608], ["Ga", 0.4978, 0.7512, 0.567], ["O", 0.9528, 0.5174, 0.5122], ["N", 0.541, 0.736, 0.6218], ["O", 0.9998, 0.1286, 0.6291], ["O", 0.2548, 0.1163, 0.8161], ["Mg", 0.59, 0.9721, 0.7488], ["O", 0.019, 0.1186, 0.8698], ["O", 0.8202, 0.7068, 0.4694], ["O", 0.9956, 0.6506, 0.6619], ["Ga", 0.3429, 0.2056, 0.653], ["Mg", 0.3483, 0.8333, 0.768], ["Ga", 0.8547, 0.6665, 0.7907], ["O", 0.6263, 0.6179, 0.4325], ["Mg", 0.7576, 0.4122, 0.7795], ["O", 0.6458, 0.3799, 0.7304], ["Ga", 0.5556, 0.5732, 0.6398], ["O", 0.2736, 0.7298, 0.9019], ["O", 0.0619, 0.7635, 0.5193], ["O", 0.2005, 0.5861, 0.8237], ["O", 0.8025, 0.9933, 0.7301], ["O", 0.8486, 0.9516, 0.8953], ["N", 0.8894, 0.2477, 0.7843], ["N", 0.3727, 0.2955, 0.6998], ["O", 0.1244, 0.2201, 0.7343], ["O", 0.461, 0.4731, 0.6062], ["O", 0.192, 0.3154, 0.6446], ["O", 0.0469, 0.01, 0.7837], ["Ga", 0.3475, 0.9459, 0.6846], ["Mg", 0.4872, 0.4467, 0.8285], ["Ga", 0.5703, 0.0813, 0.9243], ["Ga", 0.6405, 0.149, 0.8245], ["O", 0.8232, 0.4692, 0.9605], ["Ga", 0.6787, 0.9749, 0.5562], ["O", 0.7078, 0.0621, 0.9579], ["Mg", 0.1293, 0.1173, 0.9203], ["O", 0.4668, 0.9837, 0.8954], ["Ga", 0.9963, 0.5658, 0.713], ["Ga", 0.1895, 0.0878, 0.7637], ["Mg", 0.2778, 0.4609, 0.6139], ["Ga", 0.8354, 0.6634, 0.6379], ["Mg", 0.8748, 0.092, 0.6743], ["O", 0.4742, 0.6154, 0.5326], ["O", 0.0202, 0.7534, 0.9552], ["Mg", 0.1291, 0.6475, 0.9254], ["O", 0.5573, 0.072, 0.5296], ["O", 0.2729, 0.7439, 0.4639], ["O", 0.9494, 0.3911, 0.5919], ["Mg", 0.4198, 0.9642, 0.5063], ["N", 0.7562, 0.2822, 0.4732], ["O", 0.4354, 0.9309, 0.4513], ["O", 0.9905, 0.9456, 0.6803], ["O", 0.0075, 0.2372, 0.5025], ["Ga", 0.3099, 0.7027, 0.8485], ["Ga", 0.9914, 0.6592, 0.4795], ["O", 0.8588, 0.3012, 0.8808], ["Ga", 0.871, 0.8308, 0.9329], ["O", 0.4653, 0.6294, 0.8396], ["Ga", 0.5327, 0.4637, 0.5538], ["Ga", 0.7527, 0.3811, 0.6872], ["N", 0.3723, 0.383, 0.9777], ["O", 0.3998, 0.4464, 0.7743]]}, "definitions": "The barrier for holes is the channel's valence edge less the insulator's, and that for electrons is the insulator's conduction edge less the channel's. By our own rule, the glass's valence edge passes over one filled level for every 20 anions, which in oxides usually puts it 0.2 to 0.7 eV under the highest, and with nitrogen can put it further. Its conduction edge passes over up to as many empty levels that are spread over fewer than ten atoms.", "run_times": ["r²SCAN and HSE06 on the channel's crystal in our DFT code (8 atoms): 26 s on 16 vCPUs (Intel Xeon).", "melt, quench and vibrations of the glass with PET-MAD, 6 runs (128 atoms): 2,929 to 4,520 s each on 4 vCPUs (AMD EPYC).", "r²SCAN relaxation of the glass in our DFT code, 6 runs (128 atoms): 107 to 373 s each on 16 vCPUs (AMD EPYC, Intel Xeon).", "levels of the glass in our DFT code, once with HSE06 and twice with dielectric-dependent PBE0, 6 runs (128 atoms): 424 to 734 s each on 16 vCPUs (AMD EPYC, Intel Xeon).", "melt and quench of the insulator on the channel with PET-MAD, 10 runs (247 atoms): 825 to 1,395 s each on 16 vCPUs (AMD EPYC, Intel Xeon).", "r²SCAN relaxation of the stack in our DFT code, 10 runs (247 atoms): 130 to 752 s each on 16 vCPUs (AMD EPYC, Intel Xeon)."]}